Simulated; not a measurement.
{"formula": "Bi6GeSe10", "space_group": "R-3m", "property": "dielectric response", "method": {"name": "r²SCAN perturbation theory for the field, and r²SCAN+rVV10 finite displacements for the vibrations, at 0 K", "program": "dft", "known_error": "In our tests of r²SCAN on salts of Pb or Bi, without spin–orbit coupling, the electronic permittivity was typically 26% too low where it was over 10 (6 crystals)."}, "notes": ["The indices and the reflectance, at normal incidence, hold well below the gap and above the vibrations, and the polarisability is by Clausius and Mossotti's relation. A single permittivity is a mean over directions, and the single index and the reflectance follow from the mean electronic permittivity. The principal indices are listed lowest first, and the birefringence is their spread.", "Tensors have x along a and y in the plane of a and b, and a Born tensor is that of the atom at its site's listed position, with a row for each direction of the field. An element's sites are numbered in the structure's order.", "The listed frequencies are harmonic, at Γ and transverse, with each degenerate set given once, and a negative one is imaginary. Stability away from Γ wasn't calculated.", "The remaining notes are on the crystal's structure and ground state.", "The ground state's band edges weren't searched for again with spin–orbit coupling, so its gap with that may be too wide. The ground state's two gaps alone don't show whether spin–orbit coupling has inverted the bands.", "Without spin–orbit coupling, the gap in r²SCAN+rVV10 of a compound of Pb, Bi or Po can be far wider than the real one, as it is in PbTe and Bi₂Te₃.", "With spin–orbit coupling a gap in r²SCAN+rVV10 is usually too narrow, unless the bands are inverted, so it needn't be nearer the real one than the gap without."], "caution": "Some of these results are doubtful; see the notes after them.", "values": {"static_permittivity": null, "electronic_permittivity": 17.0, "ionic_permittivity": null, "refractive_index": 4.12, "principal_refractive_indices": [3.495, 4.4, 4.4], "birefringence": 0.905, "reflectance_below_the_gap": 0.371, "electronic_polarisability_Å3_per_formula_unit": 96.4, "static_permittivity_tensor": null, "electronic_permittivity_tensor": [[19.4, 0, 0], [0, 19.4, 0], [0, 0, 12.2]], "born_charges_e": [{"site": "Ge", "mean": 5.08, "tensor": [[6.38, 0, 0], [0, 6.38, 0], [0, 0, 2.46]]}, {"site": "Bi1", "mean": 5.2, "tensor": [[6.44, 0, 0], [0, 6.44, 0], [0, 0, 2.71]]}, {"site": "Bi2", "mean": 5.45, "tensor": [[6.82, 0, 0], [0, 6.82, 0], [0, 0, 2.69]]}, {"site": "Bi3", "mean": 5.2, "tensor": [[6.44, 0, 0], [0, 6.44, 0], [0, 0, 2.73]]}, {"site": "Se1", "mean": -3.3, "tensor": [[-4.42, 0, 0], [0, -4.42, 0], [0, 0, -1.07]]}, {"site": "Se2", "mean": -4.35, "tensor": [[-4.77, 0, 0], [0, -4.77, 0], [0, 0, -3.5]]}, {"site": "Se3", "mean": -3.03, "tensor": [[-4.06, 0, 0], [0, -4.06, 0], [0, 0, -0.98]]}, {"site": "Se4", "mean": -4.68, "tensor": [[-5.58, 0, 0], [0, -5.58, 0], [0, 0, -2.87]]}, {"site": "Se5", "mean": -3.02, "tensor": [[-4.06, 0, 0], [0, -4.06, 0], [0, 0, -0.95]]}], "infrared_active_frequencies_cm-1": [-24, 17, 20, 39, 63, 69, 83, 110, 133, 136, 139, 151, 167, 181, 183, 185], "permittivity_that_each_adds": null, "other_optical_frequencies_cm-1": [14, 22, 30, 40, 51, 72, 87, 113, 135, 138, 139, 156, 161, 183, 184, 185], "highest_polar_longitudinal_frequency_cm-1": 185}, "structure": {"cell": {"a": 4.123, "c": 97.744}, "sites": [["Ge", "3a", 0, 0, 0], ["Bi", "6c", 0, 0, 0.2367], ["Bi", "6c", 0, 0, 0.2974], ["Bi", "6c", 0, 0, 0.4697], ["Se", "6c", 0, 0, 0.0519], ["Se", "6c", 0, 0, 0.1165], ["Se", "6c", 0, 0, 0.181], ["Se", "6c", 0, 0, 0.3492], ["Se", "6c", 0, 0, 0.4139]], "relaxed_in": "r²SCAN+rVV10", "starting_structure": "a guess, made by putting other elements into a known structure and scaling its cell"}, "ground_state": {"method": "r²SCAN+rVV10", "program": "dft", "energy_above_hull_meV_per_atom": 12, "magnetic_order": "none"}, "notes_on_the_results": {"notes": ["The least direct gap is only 0.64 eV in r²SCAN+rVV10, whose gaps are usually too narrow, and spin–orbit coupling is left out, so the electronic permittivity and the figures that follow from it may be far off.", "The static permittivity is too unsure to count as a result. A vibration at Γ is imaginary, at 24i cm⁻¹, so in r²SCAN+rVV10 the crystal would distort, unless zero-point motion or heat holds it. The ions' response holds only at a minimum. Moving the atoms along the vibration at 24i cm⁻¹ would lower the space group to Cm or C2, or further, depending on how its components are combined. From the electrons and the real vibrations alone, the static permittivity would be 160 in the plane of a and b and 16.2 along c, with a mean of 112. That leaves out a polar vibration that came out imaginary or at zero, so a real crystal's value may be far higher for a field along that vibration's dipole.", "The lowest optical vibration's kinetic energy is 60% Ge, 22% Se and 18% Bi, and the highest one's 68% Se and 32% Bi.", "By site, the lowest vibration's kinetic energy is 60% Ge, 16% Bi2 and 15% Se4.", "Spin–orbit coupling more than halves the gap in r²SCAN+rVV10, so these values, which leave it out, may be far off.", "The structure's symmetry forbids piezoelectricity."]}, "run_times": {"this_property": ["r²SCAN+rVV10 finite-difference Γ-point phonons with their ground state, 2 runs (17 atoms): 3.8 min (100 k-points) and 12 min (400 k-points) on 16 vCPUs (AMD EPYC).", "r²SCAN DFPT permittivity and Born charges with their ground state (17 atoms, 100 k-points, further k-points of its own for the field's response): 3.1 min on 16 vCPUs (AMD EPYC).", "Together these used 5.1 vCPU-hours."]}}